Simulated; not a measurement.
{"formula": "PuHfBr6", "space_group": "C2/m", "property": "refractive index and optical absorption", "method": {"name": "r²SCAN+rVV10 by independent particles, moved to HSE06's gap, without excitons, local fields, phonons or spin–orbit coupling", "program": "dft", "known_error": "We have no test on magnets, and in our tests on 54 other crystals with direct gaps over 1.2 eV, it missed the refractive index measured below the gap by 3% on average."}, "notes": ["Spin–orbit coupling, which is left out, splits a partly filled f shell, and may change the gap and this spectrum markedly.", "The onsets share the error of HSE06's gap. We have no test on such magnets, and in our tests on four magnetic dioxides of actinides HSE06 missed the measured gap by 0.3 eV on average.", "The remaining notes are on the crystal's structure and ground state.", "A partly filled 5f shell has several states in r²SCAN, and a calculation can end in one that is up to 0.1 eV per atom above the lowest, with another gap and another ranking of the magnetic orders.", "r²SCAN puts the filled 5f levels of plutonium too high and the empty ones too low, so the real gap may be much wider than r²SCAN's, as it was by 1.5 to 2 eV in our tests of three dioxides.", "The ground state's two gaps alone don't show whether spin–orbit coupling has inverted the bands.", "r²SCAN+rVV10 can choose the wrong magnetic order, or give one to a crystal that really has none."], "caution": "Some of these results are doubtful; see the notes after them.", "structure": {"cell": {"a": 6.902, "b": 11.626, "c": 6.781, "beta": 108.65}, "sites": [["Pu", "2a", 0, 0, 0], ["Hf", "2d", 0, 0.5, 0.5], ["Br", "4i", 0.2556, 0, 0.7253], ["Br", "8j", 0.2185, 0.3344, 0.7367]], "relaxed_in": "r²SCAN+rVV10", "starting_structure": "a calculated one from the Alexandria database"}, "values": {"refractive_index_at_long_wavelengths": 3.79, "electronic_permittivity": 19.2, "refractive_index_at_589_nm": 1.94, "refractive_index_at_589_nm_by_polarisation": {"at 54° from a": 1.66, "at 35° from c": 2.08, "along b": 2.08}, "birefringence_at_long_wavelengths": 4.785, "birefringence_at_589_nm": 0.422, "abbe_number": null, "onset_of_direct_absorption_at_1_per_μm_eV": 0.32, "onset_above_band_gap_eV": 0.0, "onset_of_direct_absorption_at_10_per_μm_eV": 0.38, "direct_absorption_at_589_nm_per_μm": 1.3, "efficiency_of_an_ideal_solar_cell_0.5_μm_thick_by_direct_absorption_percent": 5.7}, "ground_state": {"method": "r²SCAN+rVV10", "program": "dft", "energy_above_hull_meV_per_atom": 55, "magnetic_order": "antiferromagnetic", "kind_of_order_is_decided_in_this_method": false}, "notes_on_the_results": {"notes": ["Every transition is moved up by 0.16 eV, which makes the least direct gap 0.32 eV, as in HSE06. That is also its band gap.", "The transition across r²SCAN+rVV10's least direct gap is weak: its Kane energy 2|p|²/m is 0.33 eV, as a mean over polarisations. No transition at that point up to 3.0 eV higher has a mean Kane energy of 1 eV. But absorption is strong just above that gap, so the transition across the least direct gap doesn't describe the edge.", "Some polarisation reaches 1 per μm at 0.32 eV, and at 1.07 eV all of them do, a spread of 0.74 eV. The first polarisation lies at 51° from a and the last along b, 90° apart.", "Up to 7 eV, the mean ε₂, smoothed by 0.1 eV, has 5 peaks, of which the lowest in energy and the most prominent are 29 at 0.4 eV, 0.93 at 2.6 eV, 0.88 at 3.3 eV and 5.2 at 4.7 eV.", "Light of 589 nm lies above the direct gap, so the index there is the real part of a complex one, which we haven't tested and which can change fast with the wavelength. The mean index rises by 0.2776 from 656 to 486 nm, for an Abbe number of 3.4, which doesn't count, since the crystal absorbs at or near those wavelengths.", "The mean indices, the absorption, its onsets and the efficiency are from n and k averaged over the three principal polarisations, whose permittivities are the eigenvalues of the complex tensor. The electronic permittivity is the mean of those eigenvalues in the static limit, and so needn't be the mean index squared. At 589 nm the three polarisations have indices of 1.66, 2.07 and 2.08, and coefficients 4πk/λ of 2.6, 0.42 and 0.98 per μm. The onsets that are given for single polarisations are for linear ones, which needn't be these. Where the polarisations differ much, a real film or powder can be far from their mean, depending on its grains' size and orientation.", "Sunlight (AM1.5G) offers 68.6 mA/cm² above the band gap of 0.32 eV, of which a film 500 nm thick on a mirror, with no reflection at its front, absorbs 64.8. With only the radiative loss of a perfect absorber with that gap, a film's efficiency would be 5.7%. That is as uncertain as the absorption near the edge.", "The shift exceeds the gap that it corrects, so the strength of the absorption near the edge is uncertain. Where that absorption is strong, the index is uncertain too, even at long wavelengths. In a magnet one shift for all transitions is crude, and those within an ion's own shell, which colour many such crystals, are missing. Local fields would lower the index and the absorption most for light polarised perpendicular to its layers. In our tests on four layered semiconductors, that index less the one within the layers was 0.2 to 0.6 too high, so a large birefringence may be half the real one, and a small one many times too small or of the wrong sign. With Pu, spin–orbit coupling could move the edge, and no value from this spectrum is corrected for that. If p, d or f levels of Pu form a band edge, spin–orbit coupling mixes them, which can brighten a weak or forbidden transition, though not one that parity forbids, and can shrink the spread between polarisations. r²SCAN+rVV10 misplaces the f levels of Pu, so the transitions from or to them are unreliable.", "The remaining notes are on the crystal's structure and ground state.", "The ground state's moments on plutonium are the spins alone, without the orbital moments that spin–orbit coupling brings. The real moments on plutonium, and their order, may be quite different, or they may vanish.", "The magnetic order is undecided, since the lowest states are too close to rank with confidence.", "A run with spin–orbit coupling can settle in several states, so it was started both afresh and from the saved density of a run without the coupling. The start from the density gives the values with the coupling, since it ended 36 meV per Pu atom below the fresh start, which had a gap of 0.26 eV. These starts can't rule out a still lower state. Each run that read the density was on the DFT code, and its time includes a repeat of the run that saved it."]}, "run_times": {"this_property": ["HSE06 single point with band energies, 2 runs (16 atoms, 20 k-points, bands at 9 k-points, spin-polarised): 22 to 29 min each on 16 vCPUs (AMD EPYC).", "HSE06 single point with band energies (16 atoms, 20 k-points, bands at 9 k-points, spin-polarised): 15 min on 32 vCPUs (AMD EPYC).", "PBEsol+U single point, 2 runs (16 atoms, 6 k-points, spin-polarised): 6 to 13 s each on 4 vCPUs (AMD EPYC).", "PBEsol+U search for the lowest filling of the orbitals (16 atoms, 6 k-points, spin-polarised, light settings): 10 s on 4 vCPUs (AMD EPYC).", "r²SCAN+rVV10 single point with independent-particle optics, 2 runs (16 atoms, 180 k-points, spin-polarised): 62 s (1 k-point for the optics, 56 empty bands) and 40 min (123 empty bands, k·p interpolation between the k-points) on 16 vCPUs (AMD EPYC).", "Together these used 32 vCPU-hours."]}}